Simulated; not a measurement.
{"formula": "Hf3Zr3MnSn2", "space_group": "P-62m", "property": "Mössbauer parameters", "of": {"nucleus": "119Sn"}, "method": {"name": "r²SCAN", "program": "dft", "known_error": "In our tests its isomer shifts missed 27 measured ones by 0.12 mm/s on average, and its splittings were typically a quarter off, and too large for tin(II)."}, "notes": ["The parameters are for atoms at rest. Velocities are for the γ ray of 23.87 keV. The splitting has the sign of eQVzz, for the excited level's tabulated quadrupole moment Q of −132 mb (Stone, IAEA, INDC(NDS)-0833, 2021).", "The hyperfine field rests on the calculated magnetic order, leaves out its orbital and dipolar parts, and isn't given as a value. At Sb in Pd₂MnSb it was 15% too large (Phys. Rev. C 13, OSTI 7362589).", "The isomer shift is against CaSnO₃ or SnO₂, from the density at the nucleus by a straight line that is fitted to the measured shifts of 27 sites. How well it ranks similar crystals hasn't been tested.", "Spin–orbit coupling is left out, which can move the gradients at and beside Hf and Sn. In our tests it moved some heavy elements' by next to nothing, and Bi's in Bi₂Se₃ by over half.", "The gradients are those of the magnetic state, whose order, uneven filling of the orbitals or slight distortion can give a site a gradient or an asymmetry that the structure's symmetry forbids.", "The remaining notes are on the crystal's structure and ground state.", "r²SCAN can give a metal moments that are too large, or that the real one lacks, and can choose the wrong order."], "caution": "The crystal's structure or ground state is in some doubt; see the notes after the results.", "structure": {"cell": {"a": 7.899, "c": 3.565}, "sites": [["Hf", "3f", 0.3894, 0, 0], ["Zr", "3g", 0.7533, 0, 0.5], ["Mn", "1a", 0, 0, 0], ["Sn", "2d", "1/3", "2/3", 0.5]], "relaxed_in": "r²SCAN", "starting_structure": "a calculated one from the Open Quantum Materials Database"}, "values": {"sites": {"Sn": {"isomer_shift_mm_per_s": 1.68, "quadrupole_splitting_mm_per_s": -1.15, "Vzz_1e21_V_per_m2": 13.8, "asymmetry": 0.02, "Vzz_axis": "along c", "contact_hyperfine_field_T": null}}}, "ground_state": {"method": "r²SCAN", "program": "dft", "energy_above_hull_meV_per_atom": 95, "magnetic_order": "antiferromagnetic"}, "notes_on_the_results": {"notes": ["At Sn the calculation gives a contact hyperfine field of size 0.2 T.", "By Löwdin's projections, Sn's valence shell holds 1.31 s and 3.17 p electrons, of which the p orbital along the axis of Vzz holds 0.95 electrons, and the two across it 1.11 each on average. These counts move charge from anions to cations, so they compare only between sites with like neighbours, and to about 0.03 electron. In our tests an imbalance of under 0.2 electron followed the gradient poorly. In a few test crystals an s electron was worth about +3.6 mm/s of shift, and a p electron −0.4.", "The remaining notes are on the crystal's structure and ground state.", "In its magnetic order, a distortion shifts atoms by up to 0.02 Å, which is averaged out in the structure that is given."]}, "run_times": {"this_property": ["r²SCAN single point with electric field gradients, 2 runs (18 atoms, spin-polarised): 2.4 min (240 k-points) and 4.2 min (504 k-points) on 16 vCPUs (Intel Xeon).", "r²SCAN single point (18 atoms, 336 k-points, spin-polarised): 4.1 min on 16 vCPUs (Intel Xeon).", "Together these used 2.8 vCPU-hours."]}}